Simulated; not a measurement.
{"pair": "Sc–Ti", "atomic_numbers": [21, 22], "series": ["Short-range repulsion between Sc and another atom", "Short-range repulsion between Ti and another atom"], "about": "The energy of two neutral atoms as they're pushed together, over that of the separate atoms in the same method. It sets how an ion scatters and slows in plasma etching, sputtering and implantation. Each value is that of the lowest electronic state found with the nuclei at rest. A real collision can be too fast to stay in that state, and can eject electrons, and in a solid the neighbours change the last few eV.", "method": "All-electron calculations in PySCF, spin-unrestricted, with scalar relativity (spin-free X2C), Gaussian nuclei, density fitting and no spin–orbit coupling. The basis is Dyall's uncontracted all-electron triple-zeta one, to which we added even-tempered diffuse functions, and d and f functions in its gaps. It has no counterpoise correction. Of the functionals, r²SCAN is the main one, and only ωB97M-V has a term for dispersion.", "search": "At each distance r²SCAN searched the spins and the numbers of filled σ, π, δ and φ orbitals, in the like double-zeta basis, with real orbitals and the symmetry C2v. It moved one electron at a time, tried the neighbouring distances' configurations and orbitals, and tried opposite spins on the two atoms. The other methods ranked up to twelve of its configurations within 2 eV of its lowest, in that basis. Its own lowest few and each of theirs were then run in the triple-zeta basis, where each method gives its lowest. They all start from r²SCAN's orbitals, so they can miss a state that it puts higher or lacks, as where Hartree–Fock would part the two spins further, or slide into another of the same symmetry. No solution's stability was tested, so one may be a saddle point, and too high. For each free atom, up to eight within 2 eV were run in every method. A d-block atom was also run from every high-spin filling of its s and d orbitals, and of their hybrids. Under about 100 eV, Hartree–Fock then made a like search of its own for the pair, and gives the lower of its two results. MP2 and CCSD(T) weren't run on that search's states.", "correlated_methods": "CCSD(T) is unrestricted MP2 in the triple-zeta basis, plus the difference between CCSD(T) and MP2 in the double-zeta one, without its highest empty orbitals. For the pair it's the lowest over the configurations that are lowest in r²SCAN, ωB97M-V or MP2. A run with an amplitude over 0.6 has broken down, and isn't counted, for the pair or for an atom. CCSD(T) also needs the same Hartree–Fock determinant in both bases. So under 100 eV it isn't given where a jump in the difference between their MP2 correlation energies suggests otherwise, as at about 0.2% of points. MP2 and CCSD(T) correlate the outer 23 of the 43 electrons, and are given only at distances where a gap still lies between those and the rest. In MP2 tests of four heavy pairs that freeze shallow shells, that raised the repulsion by up to 4% at 20 to 110 eV, and by up to 16% at a few eV.", "formulas": "ZBL, Kr–C and Molière aren't calculations of this pair. They're the general screened Coulomb formulas that simulators of sputtering and implantation use, with the last two on Firsov's screening length, as in SDTrimSP's manual (Mutzke et al., report IPP 2019-02).", "numerical_checks": "A sample of 89 pairs was searched again, about twice as widely. Atoms with open d shells are the hardest to search, and there is one such atom in 39 of those pairs, and two in 14. Of the sample's 1845 distances, the second search was over 0.05 eV lower at 5 (at worst by 0.08 eV, for Mg–La at 2.2 Å, or 4% of its energy of 2.11 eV), and the first at 4 (at worst by 0.12 eV, for Br–Zr at 2 Å, or 7.1% of its energy of -1.67 eV). At 24 test geometries of 12 pairs, a much finer grid, exact integrals on the same density, and dropping fewer nearly dependent functions each moved r²SCAN's repulsion by at most 0.004 eV, and at most 0.7%.", "lab_check": "This sort of pair hasn't been checked against measurements, which we have only for pairs of noble gases. Pairs of noble gases missed our check against 26 curves of 14 pairs, which were fitted to the scattering of fast beams between 1954 and 1974, and mostly come from one review (Leonas, Sov. Phys. Usp. 15, 266 (1973)). At the middles of those curves, from 0.4 to 78 eV, r²SCAN's closest approach is off by a mean 5.4% (the mark was 5%, the signed mean is +3.7% and the worst 13%), CCSD(T)'s by 5.4% and the ZBL formula's by 9.7%. In its changes between pairs, of a mean 0.61 Å, r²SCAN is off by 21% (the mark was a third), with the right sign in 219 of the 222 over 0.1 Å.", "doubts": ["CCSD(T) puts the free Ti atom's configuration that is lowest in r²SCAN 0.9 eV over another. So the two methods' curves end in unlike atoms, and r²SCAN's last few eV are less sure, as are the formulas' errors against them.", "Some of these results are doubtful; see the notes after them."], "free_atoms_in_r²SCAN": {"Sc": {"spin": 1, "highest_filled_level_eV": -3.69}, "Ti": {"spin": 4, "highest_filled_level_eV": -2.77, "spin_in_other_methods": {"PBE0": 2, "ωB97M-V": 2, "Hartree–Fock": 2, "MP2": 2, "CCSD(T)": 2}}}, "energies_eV": [{"distance_Å": 0.2, "r²SCAN": 8853.9, "LDA": 8834.1, "PBE0": 8850.5, "ωB97M-V": 8855.8, "Hartree–Fock": 8865.1, "ZBL": 8655.1, "Kr–C": 8810.1, "Molière": 8522.2}, {"distance_Å": 0.25, "r²SCAN": 5567.3, "LDA": 5551.4, "PBE0": 5565.0, "ωB97M-V": 5569.1, "Hartree–Fock": 5577.4, "ZBL": 5381.7, "Kr–C": 5551.4, "Molière": 5461.6}, {"distance_Å": 0.3, "r²SCAN": 3649.1, "LDA": 3635.9, "PBE0": 3647.8, "ωB97M-V": 3651.0, "Hartree–Fock": 3659.1, "MP2": 3653.8, "CCSD(T)": 3655.1, "ZBL": 3538.7, "Kr–C": 3700.1, "Molière": 3734.8}, {"distance_Å": 0.35, "r²SCAN": 2469.9, "LDA": 2457.8, "PBE0": 2469.0, "ωB97M-V": 2471.8, "Hartree–Fock": 2480.4, "MP2": 2472.1, "CCSD(T)": 2475.0, "ZBL": 2425.1, "Kr–C": 2565.8, "Molière": 2673.8}, {"distance_Å": 0.4, "r²SCAN": 1720.4, "LDA": 1709.6, "PBE0": 1719.4, "ωB97M-V": 1722.2, "Hartree–Fock": 1728.9, "MP2": 1722.7, "CCSD(T)": 1725.0, "ZBL": 1716.5, "Kr–C": 1833.1, "Molière": 1978.8}, {"distance_Å": 0.45, "r²SCAN": 1238.4, "LDA": 1228.9, "PBE0": 1237.6, "ωB97M-V": 1240.3, "Hartree–Fock": 1246.4, "MP2": 1240.6, "CCSD(T)": 1242.8, "ZBL": 1247.1, "Kr–C": 1341.0, "Molière": 1500.6}, {"distance_Å": 0.5, "r²SCAN": 920.5, "LDA": 912.2, "PBE0": 920.0, "ωB97M-V": 922.4, "Hartree–Fock": 928.1, "MP2": 922.5, "CCSD(T)": 924.7, "ZBL": 925.7, "Kr–C": 1000.3, "Molière": 1159.0}, {"distance_Å": 0.6, "r²SCAN": 537.2, "LDA": 531.2, "PBE0": 537.2, "ωB97M-V": 538.8, "Hartree–Fock": 544.5, "MP2": 538.7, "CCSD(T)": 540.6, "ZBL": 536.8, "Kr–C": 583.5, "Molière": 718.8}, {"distance_Å": 0.7, "r²SCAN": 305.2, "LDA": 299.9, "PBE0": 305.2, "ωB97M-V": 306.6, "Hartree–Fock": 313.4, "MP2": 305.3, "CCSD(T)": 308.0, "ZBL": 327.8, "Kr–C": 357.7, "Molière": 461.9}, {"distance_Å": 0.8, "r²SCAN": 177.6, "LDA": 172.7, "PBE0": 177.8, "ωB97M-V": 179.0, "Hartree–Fock": 186.6, "MP2": 176.9, "CCSD(T)": 180.3, "ZBL": 208.0, "Kr–C": 227.8, "Molière": 303.9}, {"distance_Å": 0.9, "r²SCAN": 111.6, "LDA": 107.1, "PBE0": 111.9, "ωB97M-V": 113.0, "Hartree–Fock": 120.7, "MP2": 110.8, "CCSD(T)": 114.1, "ZBL": 136.0, "Kr–C": 149.5, "Molière": 203.4}, {"distance_Å": 1.0, "r²SCAN": 71.39, "LDA": 67.53, "PBE0": 71.46, "ωB97M-V": 72.58, "Hartree–Fock": 79.47, "MP2": 71.07, "CCSD(T)": 73.57, "ZBL": 91.04, "Kr–C": 100.4, "Molière": 138.0}, {"distance_Å": 1.1, "r²SCAN": 45.12, "LDA": 41.56, "PBE0": 45.27, "ωB97M-V": 46.36, "Hartree–Fock": 53.17, "MP2": 44.57, "CCSD(T)": 47.23, "ZBL": 62.18, "Kr–C": 68.68, "Molière": 94.52}, {"distance_Å": 1.2, "r²SCAN": 28.31, "LDA": 24.92, "PBE0": 28.53, "ωB97M-V": 29.45, "Hartree–Fock": 35.94, "MP2": 27.41, "CCSD(T)": 30.19, "ZBL": 43.22, "Kr–C": 47.66, "Molière": 65.31}, {"distance_Å": 1.3, "r²SCAN": 17.17, "LDA": 13.92, "PBE0": 17.38, "ωB97M-V": 18.26, "Hartree–Fock": 24.57, "MP2": 16.17, "CCSD(T)": 18.85, "ZBL": 30.51, "Kr–C": 33.46, "Molière": 45.44}, {"distance_Å": 1.4, "r²SCAN": 9.859, "LDA": 6.826, "PBE0": 10.11, "ωB97M-V": 10.97, "Hartree–Fock": 17.09, "MP2": 9.023, "CCSD(T)": 11.41, "ZBL": 21.85, "Kr–C": 23.7, "Molière": 31.81}, {"distance_Å": 1.5, "r²SCAN": 5.195, "LDA": 2.396, "PBE0": 5.505, "ωB97M-V": 6.32, "Hartree–Fock": 12.21, "MP2": 4.578, "CCSD(T)": 6.618, "ZBL": 15.85, "Kr–C": 16.92, "Molière": 22.38}, {"distance_Å": 1.6, "r²SCAN": 2.348, "LDA": -0.231, "PBE0": 2.719, "ωB97M-V": 3.489, "Hartree–Fock": 8.925, "MP2": 1.78, "CCSD(T)": 3.668, "ZBL": 11.63, "Kr–C": 12.16, "Molière": 15.81}, {"distance_Å": 1.8, "r²SCAN": -0.173, "LDA": -2.506, "PBE0": 0.154, "ωB97M-V": 0.926, "Hartree–Fock": 5.303, "MP2": -1.204, "CCSD(T)": 0.779, "ZBL": 6.48, "Kr–C": 6.365, "Molière": 7.987}, {"distance_Å": 2.0, "r²SCAN": -1.053, "LDA": -2.99, "PBE0": -0.466, "ωB97M-V": 0.34, "Hartree–Fock": 3.367, "MP2": 0.939, "CCSD(T)": 0.329, "ZBL": 3.749, "Kr–C": 3.383, "Molière": 4.084}], "closest_approach": {"about": "The turning point of a head-on collision with that energy in the centre-of-mass frame, by interpolating each method's energies.", "values": [{"energy_eV": 1, "distance_Å": {"r²SCAN": 1.68, "LDA": 1.546, "PBE0": 1.701, "ωB97M-V": 1.787, "MP2": 1.631, "CCSD(T)": 1.761, "ZBL": 2.534, "Kr–C": 2.396, "Molière": 2.429}, "formulas'_errors_in_%_of_r²SCAN's_distance": {"ZBL": 50.8, "Kr–C": 42.6, "Molière": 44.6}, "of_the_methods_but_Hartree–Fock": {"spread_in_%_of_r²SCAN's_distance": 14.3, "against_ZBL": "all stop the atoms closer together"}}, {"energy_eV": 3, "distance_Å": {"r²SCAN": 1.571, "LDA": 1.483, "PBE0": 1.587, "ωB97M-V": 1.623, "MP2": 1.551, "CCSD(T)": 1.628, "ZBL": 2.085, "Kr–C": 2.039, "Molière": 2.093}, "formulas'_errors_in_%_of_r²SCAN's_distance": {"ZBL": 32.7, "Kr–C": 29.7, "Molière": 33.2}, "of_the_methods_but_Hartree–Fock": {"spread_in_%_of_r²SCAN's_distance": 9.2, "against_ZBL": "all stop the atoms closer together"}}, {"energy_eV": 10, "distance_Å": {"r²SCAN": 1.398, "LDA": 1.35, "PBE0": 1.402, "ωB97M-V": 1.417, "Hartree–Fock": 1.562, "MP2": 1.383, "CCSD(T)": 1.425, "ZBL": 1.65, "Kr–C": 1.66, "Molière": 1.734}, "formulas'_errors_in_%_of_r²SCAN's_distance": {"ZBL": 18.1, "Kr–C": 18.8, "Molière": 24.1}, "of_the_methods_but_Hartree–Fock": {"spread_in_%_of_r²SCAN's_distance": 5.4, "against_ZBL": "all stop the atoms closer together"}}, {"energy_eV": 30, "distance_Å": {"r²SCAN": 1.188, "LDA": 1.165, "PBE0": 1.189, "ωB97M-V": 1.196, "Hartree–Fock": 1.247, "MP2": 1.182, "CCSD(T)": 1.201, "ZBL": 1.305, "Kr–C": 1.331, "Molière": 1.417}, "formulas'_errors_in_%_of_r²SCAN's_distance": {"ZBL": 9.9, "Kr–C": 12.1, "Molière": 19.3}, "of_the_methods_but_Hartree–Fock": {"spread_in_%_of_r²SCAN's_distance": 3.1, "against_ZBL": "all stop the atoms closer together"}}, {"energy_eV": 100, "distance_Å": {"r²SCAN": 0.924, "LDA": 0.915, "PBE0": 0.925, "ωB97M-V": 0.927, "Hartree–Fock": 0.944, "MP2": 0.923, "CCSD(T)": 0.93, "ZBL": 0.976, "Kr–C": 1.001, "Molière": 1.085}, "formulas'_errors_in_%_of_r²SCAN's_distance": {"ZBL": 5.6, "Kr–C": 8.3, "Molière": 17.4}, "of_the_methods_but_Hartree–Fock": {"spread_in_%_of_r²SCAN's_distance": 1.6, "against_ZBL": "all stop the atoms closer together"}}, {"energy_eV": 300, "distance_Å": {"r²SCAN": 0.703, "LDA": 0.7, "PBE0": 0.703, "ωB97M-V": 0.704, "Hartree–Fock": 0.708, "MP2": 0.703, "CCSD(T)": 0.705, "ZBL": 0.719, "Kr–C": 0.738, "Molière": 0.803}, "formulas'_errors_in_%_of_r²SCAN's_distance": {"ZBL": 2.2, "Kr–C": 5.0, "Molière": 14.2}, "of_the_methods_but_Hartree–Fock": {"spread_in_%_of_r²SCAN's_distance": 0.7, "against_ZBL": "all stop the atoms closer together"}}, {"energy_eV": 1000, "distance_Å": {"r²SCAN": 0.4857, "LDA": 0.4842, "PBE0": 0.4856, "ωB97M-V": 0.486, "Hartree–Fock": 0.487, "MP2": 0.486, "CCSD(T)": 0.4864, "ZBL": 0.4867, "Kr–C": 0.5, "Molière": 0.53}, "formulas'_errors_in_%_of_r²SCAN's_distance": {"ZBL": 0.2, "Kr–C": 3.0, "Molière": 9.1}, "of_the_methods_but_Hartree–Fock": {"spread_in_%_of_r²SCAN's_distance": 0.5, "against_ZBL": "all stop the atoms closer together"}}, {"energy_eV": 3000, "distance_Å": {"r²SCAN": 0.3246, "LDA": 0.3241, "PBE0": 0.3246, "ωB97M-V": 0.3247, "Hartree–Fock": 0.3251, "MP2": 0.3247, "CCSD(T)": 0.3248, "ZBL": 0.3213, "Kr–C": 0.3281, "Molière": 0.3321}, "formulas'_errors_in_%_of_r²SCAN's_distance": {"ZBL": -1.0, "Kr–C": 1.1, "Molière": 2.3}, "of_the_methods_but_Hartree–Fock": {"spread_in_%_of_r²SCAN's_distance": 0.2, "against_ZBL": "all stop the atoms farther apart"}}]}, "momentum_transfer_cross_section": {"about": "The classical scattering integral of 1 − cos θ over the impact area, at that energy in the centre-of-mass frame, by our own quadrature. A calculated curve counts only where it's positive, so the pair's attraction is left out. The nuclear stopping is the energy that the moving atom loses to one at rest, integrated over the impact area, and so is that area times half its loss in a head-on collision. It's for the elements' mean masses, and leaves out electronic stopping.", "values": [{"energy_eV": 100, "area_Å²": {"r²SCAN": 3.2, "LDA": 3.13, "PBE0": 3.2, "ωB97M-V": 3.21, "CCSD(T)": 3.24, "ZBL": 3.59, "Kr–C": 3.78, "Molière": 4.39}, "formulas'_errors_in_%_of_r²SCAN's_area": {"ZBL": 12.3, "Kr–C": 18.2, "Molière": 37.3}, "nuclear_stopping": {"Sc on Ti": {"energy_in_the_laboratory_eV": 194, "eV_Å²": {"r²SCAN": 310.0, "ZBL": 348.0}}, "Ti on Sc": {"energy_in_the_laboratory_eV": 206, "eV_Å²": {"r²SCAN": 330.0, "ZBL": 370.0}}}}, {"energy_eV": 300, "area_Å²": {"r²SCAN": 1.88, "LDA": 1.86, "PBE0": 1.88, "ωB97M-V": 1.88, "CCSD(T)": 1.89, "ZBL": 2.02, "Kr–C": 2.13, "Molière": 2.53}, "formulas'_errors_in_%_of_r²SCAN's_area": {"ZBL": 7.4, "Kr–C": 13.3, "Molière": 34.4}, "nuclear_stopping": {"Sc on Ti": {"energy_in_the_laboratory_eV": 582, "eV_Å²": {"r²SCAN": 546.0, "ZBL": 586.0}}, "Ti on Sc": {"energy_in_the_laboratory_eV": 619, "eV_Å²": {"r²SCAN": 581.0, "ZBL": 624.0}}}}, {"energy_eV": 1000, "area_Å²": {"r²SCAN": 0.968, "LDA": 0.962, "PBE0": 0.967, "ωB97M-V": 0.969, "CCSD(T)": 0.971, "ZBL": 0.971, "Kr–C": 1.03, "Molière": 1.19}, "formulas'_errors_in_%_of_r²SCAN's_area": {"ZBL": 0.3, "Kr–C": 5.9, "Molière": 22.8}, "nuclear_stopping": {"Sc on Ti": {"energy_in_the_laboratory_eV": 1939, "eV_Å²": {"r²SCAN": 937.0, "ZBL": 940.0}}, "Ti on Sc": {"energy_in_the_laboratory_eV": 2065, "eV_Å²": {"r²SCAN": 998.0, "ZBL": 1000.0}}}}, {"energy_eV": 3000, "area_Å²": {"r²SCAN": 0.452, "LDA": 0.45, "PBE0": 0.451, "ωB97M-V": 0.452, "CCSD(T)": 0.452, "ZBL": 0.447, "Kr–C": 0.47, "Molière": 0.506}, "formulas'_errors_in_%_of_r²SCAN's_area": {"ZBL": -0.9, "Kr–C": 4.1, "Molière": 12.1}, "nuclear_stopping": {"Sc on Ti": {"energy_in_the_laboratory_eV": 5818, "eV_Å²": {"r²SCAN": 1310.0, "ZBL": 1300.0}}, "Ti on Sc": {"energy_in_the_laboratory_eV": 6194, "eV_Å²": {"r²SCAN": 1400.0, "ZBL": 1380.0}}}}]}, "electronic_states": {"about": "In r²SCAN. The screening is the energy as a share of the bare nuclei's repulsion. The spin is the excess of electrons with one spin over those with the other, or 2S. Where S² is well over S(S + 1), the determinant mixes several spin states, and its spin needn't be the true ground state's. Other methods' spins are given where their lowest configuration's differs. A dipole is positive if the second atom's end is. The next configuration's energy is over the lowest's, and is given only where one that was run lies within 1 eV. It has to differ in its numbers of σ, π, δ or φ electrons, or of doubly filled orbitals.", "values": [{"distance_Å": 0.2, "screening": 0.266, "electrons": "19 σ, 20 π, 4 δ", "spin": 1, "S²": 0.75, "highest_filled_level_eV": -3.69, "dipole_D": -0.65, "starts_tried": 5}, {"distance_Å": 0.25, "screening": 0.209, "electrons": "20 σ, 19 π, 4 δ", "spin": 1, "S²": 0.78, "highest_filled_level_eV": -5.86, "dipole_D": -0.77, "starts_tried": 8}, {"distance_Å": 0.3, "screening": 0.165, "electrons": "20 σ, 19 π, 4 δ", "spin": 1, "S²": 0.77, "highest_filled_level_eV": -5.6, "dipole_D": -0.86, "next_configuration_eV": 0.37, "starts_tried": 7}, {"distance_Å": 0.35, "screening": 0.13, "electrons": "19 σ, 20 π, 4 δ", "spin": 1, "S²": 0.78, "highest_filled_level_eV": -3.84, "dipole_D": -0.66, "starts_tried": 7}, {"distance_Å": 0.4, "screening": 0.103, "electrons": "19 σ, 20 π, 4 δ", "spin": 1, "S²": 0.75, "highest_filled_level_eV": -3.07, "dipole_D": -0.59, "starts_tried": 7}, {"distance_Å": 0.45, "screening": 0.0838, "electrons": "19 σ, 20 π, 4 δ", "spin": 1, "S²": 0.75, "highest_filled_level_eV": -2.95, "dipole_D": -0.58, "starts_tried": 6}, {"distance_Å": 0.5, "screening": 0.0692, "electrons": "19 σ, 20 π, 4 δ", "spin": 1, "S²": 0.75, "highest_filled_level_eV": -2.95, "dipole_D": -0.59, "starts_tried": 7}, {"distance_Å": 0.6, "screening": 0.0484, "electrons": "19 σ, 20 π, 4 δ", "spin": 1, "S²": 0.75, "highest_filled_level_eV": -3.17, "dipole_D": 0.01, "starts_tried": 8}, {"distance_Å": 0.7, "screening": 0.0321, "electrons": "19 σ, 20 π, 4 δ", "spin": 1, "S²": 0.75, "highest_filled_level_eV": -6.61, "dipole_D": 0.57, "next_configuration_eV": 0.76, "starts_tried": 9}, {"distance_Å": 0.8, "screening": 0.0214, "electrons": "20 σ, 20 π, 3 δ", "spin": 1, "S²": 0.75, "highest_filled_level_eV": -5.74, "dipole_D": 0.45, "next_configuration_eV": 0.25, "starts_tried": 11}, {"distance_Å": 0.9, "screening": 0.0151, "electrons": "20 σ, 20 π, 3 δ", "spin": 1, "S²": 0.75, "highest_filled_level_eV": -4.72, "dipole_D": 0.26, "spin_in_other_methods": {"Hartree–Fock": 3}, "next_configuration_eV": 0.66, "starts_tried": 19}, {"distance_Å": 1.0, "screening": 0.0107, "electrons": "22 σ, 19 π, 2 δ", "spin": 3, "S²": 3.76, "highest_filled_level_eV": -3.74, "dipole_D": 0.27, "next_configuration_eV": 0.24, "starts_tried": 22}, {"distance_Å": 1.1, "screening": 0.00746, "electrons": "22 σ, 19 π, 2 δ", "spin": 3, "S²": 3.76, "highest_filled_level_eV": -3.14, "dipole_D": 0.21, "spin_in_other_methods": {"Hartree–Fock": 5}, "next_configuration_eV": 0.38, "starts_tried": 20}, {"distance_Å": 1.2, "screening": 0.00511, "electrons": "22 σ, 19 π, 2 δ", "spin": 3, "S²": 3.76, "highest_filled_level_eV": -2.74, "dipole_D": 0.04, "spin_in_other_methods": {"LDA": 1, "ωB97M-V": 1, "Hartree–Fock": 5, "MP2": 1, "CCSD(T)": 1}, "next_configuration_eV": 0.08, "starts_tried": 19}, {"distance_Å": 1.3, "screening": 0.00336, "electrons": "22 σ, 20 π, 1 δ", "spin": 1, "S²": 0.76, "highest_filled_level_eV": -2.85, "dipole_D": -0.16, "spin_in_other_methods": {"Hartree–Fock": 5}, "next_configuration_eV": 0.09, "starts_tried": 19}, {"distance_Å": 1.4, "screening": 0.00207, "electrons": "22 σ, 20 π, 1 δ", "spin": 1, "S²": 0.77, "highest_filled_level_eV": -2.58, "dipole_D": -0.38, "spin_in_other_methods": {"Hartree–Fock": 5}, "next_configuration_eV": 0.22, "starts_tried": 19}, {"distance_Å": 1.5, "screening": 0.00117, "electrons": "22 σ, 20 π, 1 δ", "spin": 1, "S²": 0.77, "highest_filled_level_eV": -2.34, "dipole_D": -0.58, "next_configuration_eV": 0.34, "starts_tried": 25}, {"distance_Å": 1.6, "screening": 0.000565, "electrons": "22 σ, 20 π, 1 δ", "spin": 1, "S²": 0.77, "highest_filled_level_eV": -2.25, "dipole_D": -0.75, "next_configuration_eV": 0.27, "starts_tried": 22}, {"distance_Å": 1.8, "screening": -4.68e-05, "electrons": "23 σ, 20 π", "spin": 1, "S²": 0.77, "highest_filled_level_eV": -3.04, "dipole_D": -1.53, "spin_in_other_methods": {"Hartree–Fock": 5}, "next_configuration_eV": 0.03, "starts_tried": 20}, {"distance_Å": 2.0, "screening": -0.000317, "electrons": "23 σ, 18 π, 2 δ", "spin": 5, "S²": 8.96, "highest_filled_level_eV": -3.04, "dipole_D": 0.31, "spin_in_other_methods": {"LDA": 1, "PBE0": 1, "ωB97M-V": 1, "CCSD(T)": 1}, "next_configuration_eV": 0.04, "starts_tried": 21}]}, "convergence_with_the_basis": [{"distance_Å": 0.35, "r²SCAN_eV": {"double_zeta": 2500.0, "triple_zeta": 2469.9, "quadruple_zeta": 2468.9}, "triple_over_quadruple_in_%": 0.0}, {"distance_Å": 0.7, "r²SCAN_eV": {"double_zeta": 313.7, "triple_zeta": 305.2, "quadruple_zeta": 304.7}, "triple_over_quadruple_in_%": 0.2}, {"distance_Å": 1.2, "r²SCAN_eV": {"double_zeta": 29.31, "triple_zeta": 28.31, "quadruple_zeta": 28.21}, "triple_over_quadruple_in_%": 0.4}, {"distance_Å": 1.6, "r²SCAN_eV": {"double_zeta": 2.467, "triple_zeta": 2.348, "quadruple_zeta": 2.353}, "triple_over_quadruple_in_%": -0.2}], "against_VASP": {"about": "How close VASP's PAW files can come. These are other runs than those above: r²SCAN without spin and with Fermi smearing of 0.3 eV, for the pair and its atoms, so that both codes treat spin and occupations alike. The values are free energies. VASP had its PBE-made files, a cubic box of 11 Å and the stated cutoff. Its error is against PySCF with all electrons, and includes those of its frozen cores, its overlapping spheres, its cutoff and its box, and that of PySCF's basis. The box's reached 3.5% in tests with Cs, at 3 eV. VASP's error is given as a percentage only where the all-electron repulsion is over 3 eV. A null is a run that didn't converge or finish, as VASP's may not where its spheres overlap far.", "values": [{"distance_Å": 0.8, "all_electrons_eV": 176.4, "VASP_eV": {"Sc and Ti at 400 eV": 20.35, "Sc_sv and Ti_pv at 400 eV": 305.9, "Sc_sv_GW and Ti_sv_GW at 900 eV": 210.1}, "error_in_%": {"Sc and Ti at 400 eV": -88.5, "Sc_sv and Ti_pv at 400 eV": 73.4, "Sc_sv_GW and Ti_sv_GW at 900 eV": 19.1}}, {"distance_Å": 0.9, "all_electrons_eV": 110.6, "VASP_eV": {"Sc and Ti at 400 eV": 12.94, "Sc_sv and Ti_pv at 400 eV": 196.6, "Sc_sv_GW and Ti_sv_GW at 900 eV": 127.4}, "error_in_%": {"Sc and Ti at 400 eV": -88.3, "Sc_sv and Ti_pv at 400 eV": 77.7, "Sc_sv_GW and Ti_sv_GW at 900 eV": 15.1}}, {"distance_Å": 1.0, "all_electrons_eV": 70.57, "VASP_eV": {"Sc and Ti at 400 eV": 8.287, "Sc_sv and Ti_pv at 400 eV": 121.7, "Sc_sv_GW and Ti_sv_GW at 900 eV": 76.95}, "error_in_%": {"Sc and Ti at 400 eV": -88.3, "Sc_sv and Ti_pv at 400 eV": 72.5, "Sc_sv_GW and Ti_sv_GW at 900 eV": 9.1}}, {"distance_Å": 1.1, "all_electrons_eV": 44.14, "VASP_eV": {"Sc and Ti at 400 eV": 5.374, "Sc_sv and Ti_pv at 400 eV": 72.95, "Sc_sv_GW and Ti_sv_GW at 900 eV": 46.59}, "error_in_%": {"Sc and Ti at 400 eV": -87.8, "Sc_sv and Ti_pv at 400 eV": 65.3, "Sc_sv_GW and Ti_sv_GW at 900 eV": 5.6}}, {"distance_Å": 1.2, "all_electrons_eV": 27.15, "VASP_eV": {"Sc and Ti at 400 eV": 3.275, "Sc_sv and Ti_pv at 400 eV": 42.73, "Sc_sv_GW and Ti_sv_GW at 900 eV": 28.06}, "error_in_%": {"Sc and Ti at 400 eV": -87.9, "Sc_sv and Ti_pv at 400 eV": 57.4, "Sc_sv_GW and Ti_sv_GW at 900 eV": 3.3}}, {"distance_Å": 1.3, "all_electrons_eV": 15.97, "VASP_eV": {"Sc and Ti at 400 eV": 1.503, "Sc_sv and Ti_pv at 400 eV": 24.09, "Sc_sv_GW and Ti_sv_GW at 900 eV": 16.22}, "error_in_%": {"Sc and Ti at 400 eV": -90.6, "Sc_sv and Ti_pv at 400 eV": 50.8, "Sc_sv_GW and Ti_sv_GW at 900 eV": 1.5}}, {"distance_Å": 1.4, "all_electrons_eV": 8.629, "VASP_eV": {"Sc and Ti at 400 eV": -0.002, "Sc_sv and Ti_pv at 400 eV": 12.78, "Sc_sv_GW and Ti_sv_GW at 900 eV": 8.618}, "error_in_%": {"Sc and Ti at 400 eV": -100.0, "Sc_sv and Ti_pv at 400 eV": 48.1, "Sc_sv_GW and Ti_sv_GW at 900 eV": -0.1}}, {"distance_Å": 1.5, "all_electrons_eV": 3.907, "VASP_eV": {"Sc and Ti at 400 eV": -1.168, "Sc_sv and Ti_pv at 400 eV": 6.125, "Sc_sv_GW and Ti_sv_GW at 900 eV": 3.845}, "error_in_%": {"Sc and Ti at 400 eV": -129.9, "Sc_sv and Ti_pv at 400 eV": 56.7, "Sc_sv_GW and Ti_sv_GW at 900 eV": -1.6}}, {"distance_Å": 1.6, "all_electrons_eV": 1.007, "VASP_eV": {"Sc and Ti at 400 eV": -1.959, "Sc_sv and Ti_pv at 400 eV": 2.295, "Sc_sv_GW and Ti_sv_GW at 900 eV": 0.959}}, {"distance_Å": 1.8, "all_electrons_eV": -1.539, "VASP_eV": {"Sc and Ti at 400 eV": -2.649, "Sc_sv and Ti_pv at 400 eV": -1.046, "Sc_sv_GW and Ti_sv_GW at 900 eV": -1.552}}, {"distance_Å": 2.0, "all_electrons_eV": -2.157, "VASP_eV": {"Sc and Ti at 400 eV": -2.687, "Sc_sv and Ti_pv at 400 eV": -1.967, "Sc_sv_GW and Ti_sv_GW at 900 eV": -2.156}}]}, "notes_on_the_results": {"doubts": ["At 2 Å a coupled-cluster amplitude is over 0.25, so one determinant describes the pair poorly, and MP2 and CCSD(T) are less sure there.", "At 1.3, 1.4, 1.5, 1.6, 1.8 Å MP2 is over 1.5 eV and over 10% from CCSD(T), so its second order isn't enough there."]}, "run_times": ["a free atom's levels in PySCF, in r²SCAN and then Hartree–Fock, to choose its frozen core, 2 runs (1 atoms): 5 to 15 s each on 16 vCPUs (AMD EPYC).", "all-electron runs of a free atom in PySCF: a search of its configurations in r²SCAN, and then LDA, PBE0, ωB97M-V, Hartree–Fock, MP2 and CCSD(T), 2 runs (1 atoms): 42 to 135 s each on 16 vCPUs (AMD EPYC).", "all-electron runs of the pair at each distance in PySCF: a search of its configurations in r²SCAN, and then LDA, PBE0, ωB97M-V, Hartree–Fock, MP2 and CCSD(T) (2 atoms): 3,862 s on 16 vCPUs (AMD EPYC).", "a search of the pair's configurations, in all-electron Hartree–Fock in PySCF (2 atoms): 1,888 s on 16 vCPUs (Intel Xeon).", "all-electron runs of a free atom in PySCF, from each high-spin filling of its s and d orbitals: r²SCAN, LDA, PBE0, ωB97M-V, Hartree–Fock, MP2 and CCSD(T), 2 runs (1 atoms): 57 to 83 s each on 16 vCPUs (AMD EPYC, Intel Xeon).", "all-electron r²SCAN single points without spin in PySCF, of the pair and its atoms (2 atoms): 112 s on 16 vCPUs (Intel Xeon)."]}